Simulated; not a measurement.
{"formula": "ScRhF6", "space_group": "R-3", "property": "Seebeck coefficient against doping and temperature", "of": {"carriers": "electrons"}, "method": {"name": "Boltzmann equation at a constant relaxation time, on r²SCAN's bands with spin–orbit coupling", "program": "The DFT code and BoltzTraP2 26.3.1", "known_error": "In our only tests with gaps over 1 eV in r²SCAN, on three oxides and TiCoSb, whose gaps reach 2.2 eV, it fell short of all 14 measured coefficients, typically by a third."}, "notes": ["BoltzTraP2 interpolated the bands from 284 k-points that symmetry leaves distinct, and misses further points near the edges by about 1 meV.", "Each mass is that of one parabolic band with as many electrons and the same conductivity or Seebeck coefficient.", "The values without an axis are for grains of all orientations side by side.", "While one sign of carrier conducts, the coefficient depends on how the relaxation time changes with energy, and not on its length. The second set of values has scattering in proportion to the density of states, which in doped crystals missed measurements by more, nearly always falling short, and sometimes had the wrong sign.", "Doping only moves the Fermi level in the static crystal's bands, which is crude at 10²¹ per cm³. Phonon drag and polarons are left out, and whether the crystal can be so doped or so heated isn't calculated.", "The remaining notes are on the crystal's structure and ground state.", "In our tests on compounds of Rh, Ir, Pd, Pt or Au with oxygen or a halogen, the gap in r²SCAN was typically 30 to 50% narrower than HSE06's, which may itself be too wide."], "caution": "Some of these results are doubtful; see the notes after them.", "structure": {"cell": {"a": 5.125, "c": 13.944}, "sites": [["Sc", "3a", 0, 0, 0], ["Rh", "3b", 0, 0, 0.5], ["F", "18f", 0.0053, 0.3717, 0.2494]], "relaxed_in": "r²SCAN", "starting_structure": "a calculated one, made by putting other elements into a structure from the Materials Project or the Crystallography Open Database and relaxing it with the learned potential PET-OMat"}, "values": {"net_doping_per_cm3": [1e+18, 1e+19, 1e+20, 1e+21], "seebeck_coefficient_microvolt_per_K": {"300 K": [-752, -554, -356, -158], "600 K": [-807, -609, -410, -212], "900 K": [-836, -638, -439, -240]}, "seebeck_coefficient_with_scattering_by_density_of_states_microvolt_per_K": {"300 K": [-743, -544, -346, -150], "600 K": [-793, -594, -396, -196], "900 K": [-818, -620, -421, -221]}, "seebeck_coefficient_by_axis_microvolt_per_K": {"a": {"300 K": [-752, -554, -356, -159], "600 K": [-807, -609, -410, -212], "900 K": [-836, -638, -439, -240]}, "c": {"300 K": [-752, -554, -355, -158], "600 K": [-807, -609, -410, -212], "900 K": [-837, -638, -440, -241]}}, "conductivity_over_relaxation_time_1e18_per_ohm_m_s": {"300 K": [0.015, 0.15, 1.5, 14], "600 K": [0.013, 0.13, 1.3, 12], "900 K": [0.011, 0.11, 1.1, 10]}, "conductivity_over_relaxation_time_by_axis_1e18_per_ohm_m_s": {"a": {"300 K": [0.014, 0.14, 1.4, 14], "600 K": [0.012, 0.12, 1.2, 12], "900 K": [0.01, 0.1, 1.0, 9.9]}, "c": {"300 K": [0.016, 0.16, 1.6, 15], "600 K": [0.014, 0.14, 1.4, 13], "900 K": [0.012, 0.12, 1.2, 11]}}, "fermi_level_above_the_conduction_band_bottom_eV": {"300 K": [-0.17, -0.12, -0.06, 0.02], "600 K": [-0.39, -0.27, -0.15, -0.02], "900 K": [-0.62, -0.44, -0.27, -0.08]}, "conductivity_mass_in_electron_masses": {"300 K": [1.9, 1.9, 1.9, 2.0], "600 K": [2.2, 2.2, 2.2, 2.3], "900 K": [2.6, 2.6, 2.6, 2.7]}, "seebeck_mass_in_electron_masses": {"300 K": [7.4, 7.4, 7.3, 6.6], "600 K": [5.7, 5.7, 5.6, 5.3], "900 K": [4.7, 4.7, 4.7, 4.5]}, "highest_power_factor_over_relaxation_time_1e10_W_per_m_K2_s": {"300 K": 36, "600 K": 55, "900 K": 60}, "doping_at_that_power_factor_per_cm3": {"300 K": 8e+20, "600 K": 1e+21, "900 K": 1e+21}, "seebeck_coefficient_at_that_power_factor_microvolt_per_K": {"300 K": -175, "600 K": -212, "900 K": -240}, "gap_of_these_bands_eV": 2.29}, "ground_state": {"method": "r²SCAN", "program": "dft", "energy_above_hull_meV_per_atom": 22, "magnetic_order": "none"}, "notes_on_the_results": {"notes": ["The bands have a gap of 2.29 eV, against a gap of 2.42 eV without spin–orbit coupling.", "Within 0.3 eV of their bottom, the conduction bands have minima at the zone-boundary point k = (0, 0.5, 1) (one valley) and at Γ (one valley, 0.01 eV higher). Here k is in the reciprocal axes of the conventional cell. Valleys with a barrier of under 15 meV between them count as one.", "The highest power factor is sought among the dopings of 10¹⁷ to 10²¹ per cm³ that give the coefficient the carriers' own sign, and leave the Fermi level within 0.5 eV of the gap. At 600 and 900 K it is still rising at one of those limits."]}, "run_times": {"this_property": ["r²SCAN+SOC single point with band energies, 2 runs (8 atoms, 98 k-points): 20 s (bands at 74 k-points) and 22 s (bands at 250 k-points) on 16 vCPUs (Intel Xeon).", "BoltzTraP2, band interpolation and Boltzmann transport (8 atoms, 5 bands, 284 irreducible k-points): 5 s on 4 vCPUs (AMD EPYC).", "BoltzTraP2, band interpolation and search for valleys (8 atoms, 5 bands, 284 irreducible k-points): 2 s on 4 vCPUs (AMD EPYC).", "Together these used 12 vCPU-minutes."]}}